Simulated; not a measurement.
{"formula": "EuNiOSe", "space_group": "P4/nmm", "property": "relaxed structure and formation energy", "method": {"name": "r²SCAN", "program": "dft", "known_error": "On magnetic metals in our tests, it missed measured formation enthalpies by 0.08 eV per atom and volumes by 2% on average. Its competing phases and elements may have used any of our builds. Put on one zero, their energies agreed within 0.13 meV per atom in nine of ten, but about one magnetic run in fifty ended in another state."}, "notes": ["A learned potential took the relaxation's first steps, and DFT finished it. No distortion of lower symmetry was looked for, except any that an order of spins or orbitals brings, so the crystal may be unstable against one.", "The hull is built from a list of measured and predicted phases of these elements, in the same method. Most of those were relaxed by a learned potential and then loosely by DFT, which in a few left the potential's cell as it was.", "In our tests the cohesive energies of 22 transition metals missed by 0.4 eV per atom on average, and a compound carries its elements' errors in proportion.", "Our list of phases has no other structure of this formula, so none was compared.", "r²SCAN can make the volume of a compound of divalent Eu 5% too small. It also binds trivalent Eu too weakly, by about 0.6 eV for each Eu atom beyond its usual error, in our test against measurement.", "r²SCAN can give a metal moments that are too large, or that the real one lacks, and can choose the wrong order."], "caution": "Some of these results are doubtful; see the notes after them.", "values": {"formation_energy_eV_per_atom": -1.823, "energy_above_hull_meV_per_atom": 26, "cohesive_energy_eV_per_atom": 4.87, "band_gap_eV": 0.0, "states_at_fermi_level_per_eV_per_atom": 0.8, "unenhanced_sommerfeld_coefficient_mJ_per_K2_per_mol_of_atoms": 1.87, "density_g_per_cm3": 7.43, "volume_Å3_per_atom": 17.07, "magnetic_order": "ferrimagnetic", "kind_of_order_is_decided_in_this_method": true, "net_moment_μB_per_formula_unit": 5.01, "dimensions_of_bonding": 3, "is_polar": false, "nearest_neighbours_Å": {"Eu–O": 2.28, "Ni–Se": 2.42}, "neighbours": {"Eu": "4 O at 2.28 Å and 4 Se at 3.33 Å [EuO₄Se₄ square antiprism]", "Ni": "4 Se at 2.42 Å and 4 Ni at 2.78 Å [NiSe₄ tetrahedron]", "O": "4 Eu at 2.28 Å", "Se": "4 Ni at 2.42 Å and 4 Eu at 3.33 Å"}, "shortest_distances_of_other_pairs_Å": {"Eu–Eu": 3.62, "Eu–Ni": 3.8}, "lowest_mixture_of_other_formulas": [{"formula": "Eu3O3Se", "space_group": "C2/m", "share_of_atoms": 0.583, "formation_energy_eV_per_atom": -2.963, "structure_is_by_analogy": true}, {"formula": "Ni3Se2", "space_group": "R32", "share_of_atoms": 0.417, "formation_energy_eV_per_atom": -0.289, "structure_is_from": "the Materials Project"}], "energy_above_that_mixture_meV_per_atom": 26}, "structure": {"origin_choice": 2, "cell": {"a": 3.937, "c": 8.808}, "sites": [["Eu", "2c", 0.25, 0.25, 0.3689], ["Ni", "2a", 0.75, 0.25, 0], ["O", "2b", 0.75, 0.25, 0.5], ["Se", "2c", 0.25, 0.25, 0.8394]], "relaxed_in": "r²SCAN", "before_relaxation": {"source": "a guess, made by putting other elements into another crystal's structure, and relaxing or resizing it with learned potentials", "space_group": "P4/nmm", "origin_choice": 2, "cell": {"a": 3.99, "c": 8.499}, "sites": [["Eu", "2c", 0.25, 0.25, 0.3669], ["Ni", "2a", 0.75, 0.25, 0], ["O", "2b", 0.75, 0.25, 0.5], ["Se", "2c", 0.25, 0.25, 0.8487]]}}, "notes_on_the_results": {"notes": ["The states at the Fermi level are averaged over about 0.1 eV. Its bands overlap so little that this average may be what gives it most of them, so they and the Sommerfeld coefficient are only rough.", "Through its 4 O and 4 Se, Eu shares faces with 4 Eu, edges with 4 Eu and 4 Ni, and corners with 4 Eu and 8 Ni. Through its 4 Se, Ni shares edges with 4 Eu and 4 Ni, and corners with 8 Eu and 4 Ni (Ni–Se–Ni 109°).", "The formation energy is relative to distorted bcc Eu (antiferromagnetic in r²SCAN), ferromagnetic fcc Ni, O₂ molecules and trigonal Se.", "The relaxed crystal is itself among the listed phases, one built by analogy with a form of EuCuOSe.", "Its Eu has a moment of about 6 μB, which marks it as trivalent, or nearly so. The real trivalent ion has no moment in its ground state, since its orbital moment, which is left out here, cancels its spin. r²SCAN also puts its one empty majority-spin 4f level at or just above the Fermi level, which closes any real gap or makes it far too narrow.", "It has no gap, as the valence and conduction bands overlap, by at least 0.16 eV. r²SCAN puts europium's filled 4f states too high, which often closes a gap, and then makes its magnetic order unreliable. In that functional the crystal's electrons nearly fill whole bands, so the real one may well be a semiconductor."]}, "run_times": {"relaxation_and_ground_state": ["The learned potential PET-OMat, first guess at the structure, which DFT may not use (8 atoms): 9 s on 4 vCPUs (Intel Xeon).", "r²SCAN single point, 14 runs (spin-polarised): from 11 s (8 atoms, 72 k-points, light settings) to 59 s (8 atoms, 576 k-points) on 4 vCPUs (Intel Xeon), summing to 6.1 min.", "r²SCAN single point, 7 runs (16 atoms, spin-polarised): from 8 s to 27 s (both of those: 128 k-points, light settings) on 16 vCPUs, summing to 2.2 min.", "r²SCAN relaxation, 5 runs (spin-polarised): from 10 s (8 atoms, 576 k-points, 6 steps) to 38 s (16 atoms, 243 k-points, 8 steps) on 16 vCPUs, summing to 1.8 min.", "r²SCAN single point, 2 runs (8 atoms, spin-polarised, light settings): 4.3 min (72 k-points) and 5.9 min (256 k-points) on 4 vCPUs (Intel Xeon).", "r²SCAN single point with band energies (8 atoms, 576 k-points, bands at 160 k-points, spin-polarised): 25 s on 16 vCPUs (Intel Xeon).", "r²SCAN single point with band energies (8 atoms, 576 k-points, bands at 3 k-points, spin-polarised): 29 s on 4 vCPUs (Intel Xeon).", "Together these used 2.3 vCPU-hours."]}}